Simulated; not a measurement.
{"formula": "ZrTi6Sb6", "space_group": "P6/mmm", "property": "optical response and colour of a metal", "method": {"name": "r²SCAN", "program": "dft", "known_error": "In our tests on 21 metals, its reflectance near 633 nm missed the measured one by 4 percentage points in the median, but by 19 to 28 in copper, TiN and AuAl₂, and in an earlier test by 38 in VN."}, "notes": ["The spectrum is that of independent particles, without local fields or spin–orbit coupling. The free electrons' damping isn't calculated, but taken as 0.1 eV. The transitions between bands are smeared by 0.1 eV, and their lifetimes, which would smooth peaks and dips, are left out.", "A reflectance is a flat surface's at normal incidence, and the colour is that of its mirror reflection in daylight. They and ε are means over polarisations. The film is free-standing and has that mean ε, and the sunlight is AM1.5G. The sphere is far smaller than the wavelength, and a value for a range is a mean over photon energy.", "The lowest plasmon is taken as the first energy at which ε₁ rises through zero with an ε₂ under 2, or under 5 if that zero is sharp. The strongest peak of energy loss can lie far higher. Over 8 eV ε₁ often grazes zero, so the plasmon can be many eV wide, and another zero could have counted. Its energy hasn't been tested against measurement."], "structure": {"cell": {"a": 5.676, "c": 9.308}, "sites": [["Zr", "1a", 0, 0, 0], ["Ti", "6i", 0.5, 0, 0.2517], ["Sb", "2c", "1/3", "2/3", 0], ["Sb", "2d", "1/3", "2/3", 0.5], ["Sb", "2e", 0, 0, 0.3119]], "relaxed_in": "r²SCAN", "starting_structure": "a guess, made by putting other elements into another crystal's structure, and relaxing or resizing it with learned potentials"}, "values": {"unscreened_plasma_energy_of_free_electrons_eV": 2.86, "least_unscreened_plasma_energy_over_polarisations_eV": 2.8, "polarisation_of_plasmon_and_onset": "none, as they are those of the mean ε", "lowest_plasmon_eV": 17.49, "interband_onset_eV": null, "reflectance_percent": {"450 nm": 47, "550 nm": 50, "633 nm": 50, "650 nm": 50}, "permittivity_at_633_nm": {"ε1": 5.5, "ε2": 19}, "interband_ε2": {"0.5 eV": 43, "0.75 eV": 43, "1 eV": 40, "1.25 eV": 28, "1.5 eV": 22, "2 eV": 19, "3 eV": 15, "5 eV": 12}, "colour_CIELAB": {"L*": 76, "a*": 0, "b*": 2, "C*": 2}, "sunlight_absorbed_by_an_opaque_piece_percent": 47, "daylight_through_a_10_nm_film_percent": 24, "width_of_hyperbolic_range_eV": 0.0, "absorption_of_a_small_sphere_in_water_um2_per_um3": {"400 to 700 nm": 13, "700 to 1350 nm": 5.1}, "mean_interband_ε2_from_800_to_2500_nm": 35}, "ground_state": {"method": "r²SCAN", "program": "dft", "energy_above_hull_meV_per_atom": 0, "magnetic_order": "none"}, "notes_on_the_results": {"notes": ["The free electrons' plasma energy is 2.86 eV (2.8 across c and 3.0 along c). The mean ε₁ first rises through zero at 0.44 eV, but with an ε₂ of 54 that is too damped to count as a plasmon. The lowest zero that is sharp, or has little loss, is the plasmon at 17.49 eV.", "The mean ε₂ of the transitions between bands is already over 1 at 0.3 eV, the lowest energy that is looked at, so no onset is given. A clear window, in which it stays under 1 just above the plasmon, is looked for only where the plasmon lies under 5 eV.", "The absorption of a small sphere of it in water has no strong, clear peak between 0.5 and 5 eV, but rises to 40 μm² per μm³ by 5 eV. The sphere's plasmon needs ε₁ near −3.5 and a small ε₂.", "From 4.43 eV to 5.32 eV, ε₁ is negative for one polarisation and positive for another, and that is the widest of several such stretches. But to count as hyperbolic it has to be larger in size than ε₂ in both, and no such range is 0.05 eV wide. Within that stretch it comes nearest at 5.21 eV, where ε is −1.4 + 13i across c and 1.2 + 13i along c."]}, "run_times": {"this_property": ["r²SCAN single point with independent-particle optics (13 atoms, 320 k-points, 198 bands, k·p interpolation between the k-points): 1.9 min on 4 vCPUs (AMD EPYC)."]}}